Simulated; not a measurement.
{"formula": "C14H13N5O5", "space_group": "P-1", "property": "point defect", "of": {"defect": "O vacancy", "site": ["O", "2i", 0.381, 0.7292, 0.931]}, "method": {"name": "DD-RSH-CAM supercell at one k-point, with the atoms held where r²SCAN+rVV10 left them after a search in PBEsol, and corrected for its size", "program": "VASP 6.6.1, with our DFT code for the band gap and the permittivities, and pydefect 0.10.1 for the correction", "known_error": "Seven anion vacancies' levels were 0.2 eV from measured ones on average."}, "notes": ["Charges from +2 to −2 were calculated, in a supercell of 148 atoms whose images lie 9.3 Å apart. There, at one mean-value k-point, away from Γ, VASP relaxed twelve defect structures with PBEsol, and then, with r²SCAN+rVV10, the best at each charge that the defect held. A relaxation stops, often at its first step in the second functional, once it is predicted to gain under 4 meV more in the first or 8 meV in the second, and that gain is counted. One that runs out of steps may have up to 50 meV left. The size correction (after Kumagai and Oba) uses a static permittivity of 2.7 to 6.2 by axis. Of three sites it is on the one that is lowest at a charge of 0, by 3.01 and 3.18 eV in PBEsol. Its other charges were started only there, and on another site its levels may differ. Of the five sites that O has, only three were calculated.", "VASP then ran DD-RSH-CAM on four of the defect's structures and on the perfect cell, with the atoms held. Those are the states that were stable in r²SCAN or might become so, and the hybrid hasn't tested any other charge. The valence-band top is the perfect cell's highest level, moved by r²SCAN's step from its k-point to the true top, and the gap of 4.0 eV is DD-RSH-CAM's by our DFT code. DD-RSH-CAM's share of exact exchange falls from 100% at short range to 32% at long range, which is the inverse of the crystal's electronic permittivity, and is half way between at 0.4 Å."], "caution": "Some of these results are doubtful; see the notes after them.", "values": {"host_band_gap_eV": 3.96, "stable_charges": [1, 0], "further_charges_may_be_stable": true, "transition_levels": [{"charges": "+1/0", "above_valence_band_eV": 0.85, "below_conduction_band_eV": 3.11}]}, "structure": {"cell": {"a": 5.814, "b": 7.672, "c": 16.149, "alpha": 82.38, "beta": 81.01, "gamma": 86.44}, "sites": [["C", "2i", 0.0386, 0.4538, 0.1149], ["C", "2i", 0.0309, 0.4839, 0.807], ["C", "2i", 0.0707, 0.2212, 0.5222], ["C", "2i", 0.1015, 0.9716, 0.1008], ["C", "2i", 0.1086, 0.0574, 0.2458], ["C", "2i", 0.1638, 0.5025, 0.2333], ["C", "2i", 0.2074, 0.5481, 0.312], ["C", "2i", 0.2184, 0.9768, 0.1768], ["C", "2i", 0.2306, 0.6957, 0.5524], ["C", "2i", 0.2702, 0.4042, 0.1132], ["C", "2i", 0.2946, 0.6253, 0.4679], ["C", "2i", 0.4195, 0.9938, 0.319], ["C", "2i", 0.4413, 0.9012, 0.1822], ["C", "2i", 0.458, 0.0918, 0.7459], ["H", "2i", 0.0645, 0.8803, 0.7543], ["H", "2i", 0.0425, 0.9307, 0.9016], ["H", "2i", 0.0679, 0.5584, 0.9327], ["H", "2i", 0.071, 0.1539, 0.3956], ["H", "2i", 0.0316, 0.8422, 0.1014], ["H", "2i", 0.225, -0.0063, 0.0426], ["H", "2i", 0.2029, 0.4383, 0.7813], ["H", "2i", 0.2862, 0.1503, 0.7392], ["H", "2i", 0.3245, 0.4825, 0.4751], ["H", "2i", 0.3726, 0.5014, 0.3328], ["H", "2i", 0.4523, 0.6858, 0.4325], ["H", "2i", 0.4933, 0.0059, 0.3755], ["H", "2i", 0.4667, 0.1624, 0.8703], ["O", "2i", 0.255, 0.1566, 0.5399], ["O", "2i", 0.3491, 0.4315, 0.1845], ["O", "2i", 0.3592, 0.322, 0.9832], ["O", "2i", 0.3431, 0.6752, 0.6106], ["O", "2i", 0.381, 0.7292, 0.931], ["N", "2i", 0.0202, 0.7852, 0.5514], ["N", "2i", 0.0481, 0.6409, 0.3539], ["N", "2i", 0.0901, 0.6784, 0.4281], ["N", "2i", 0.2063, 0.0664, 0.3147], ["N", "2i", 0.4264, 0.3278, 0.0521]], "relaxed_in": "r²SCAN+rVV10", "starting_structure": "a measured one from the Crystallography Open Database"}, "ground_state": {"method": "r²SCAN+rVV10", "program": "our DFT code", "energy_above_hull_meV_per_atom": 346, "magnetic_order": "none"}, "notes_on_the_results": {"notes": ["A charge of −1 isn't counted, since its last carriers may belong to the host, and stay near the defect only in so small a cell. But it may be a real state of the defect.", "As the Fermi level rises through the gap, the defect's charge seems to go from +1 to 0, then −1. (+1/0) lies 0.85 eV above the valence-band top and 3.11 eV below the conduction-band bottom. (0/−1) isn't settled, and came out 3.53 eV above the valence-band top and 0.43 eV below the conduction-band bottom.", "Counting from the valence-band top, the study from r²SCAN+rVV10's energies, in HSE06's gap of 2.6 eV, has (+1/0) at 0.21 eV. That puts (+1/0) 2.36 eV below HSE06's conduction-band bottom.", "At a charge of 0, its nearest N (at first 1.23 Å away) moves about 0.15 Å inwards. At a charge of −1, with one unpaired electron and 57% of the atoms' spin on three O, two N and one C, its nearest N (at first 1.23 Å away) moves about 0.35 Å inwards. At a charge of +1, with one unpaired electron and 65% of the atoms' spin on one O and one N, its nearest N (at first 1.23 Å away) moves by under 0.05 Å on average.", "At a charge of 0, DD-RSH-CAM leaves a force of 2.4 eV/Å, net of any in the perfect cell, on an atom, so that state might gain up to some tenths of an eV by relaxing.", "In the study in r²SCAN, the last hole at a charge of +1 is bound hardly more deeply, if at all, than one that traps itself in the perfect crystal, which gains 0.55 eV with its self-interaction avoided. So it may belong or pass to the host, and that charge may not be stable. In our tests on nine oxides of Zn, Cd or main-group metals, DD-RSH-CAM's gap was always wider than the measured one, by 0.7 eV on average. So this gap may be too wide, and levels may lie nearer one edge or both than is given.", "The remaining notes are on the crystal's structure and ground state.", "Its volume ends 5% smaller than in the measured structure from which it began. The calculation leaves out thermal and zero-point expansion.", "In our tests on crystals of molecules, so narrow a gap in r²SCAN+rVV10 was typically 25 to 40% narrower than HSE06's, which may itself be too narrow."]}, "run_times": {"this_property": ["Our DFT code, r²SCAN DFPT permittivity and Born charges with their ground state (74 atoms, 24 k-points, further k-points of its own for the field's response): 99 s on 16 vCPUs (Intel Xeon).", "Our DFT code, RPA@r²SCAN dielectric matrix at one q-point with its ground state (74 atoms, 2 k-points, 2,939 empty bands, 100 eV screening cutoff): 10 min on 16 vCPUs (Intel Xeon).", "Our DFT code, DD-RSH-CAM single point (74 atoms, 18 k-points): 7.4 min on 32 vCPUs (Intel Xeon).", "Our DFT code, DD-RSH-CAM's screened stand-in single point with band energies (74 atoms, 18 k-points, bands at 3 k-points): 12 min on 32 vCPUs (Intel Xeon).", "Our DFT code, r²SCAN single point, 2 runs (74 atoms): 9 s (18 k-points) and 33 s (60 k-points) on 16 vCPUs (AMD EPYC).", "Our DFT code, r²SCAN single point with band energies, 3 runs (74 atoms): from 17 s (32 k-points, bands at 4 k-points) to 26 s (18 k-points, bands at 72 k-points) on 16 vCPUs (AMD EPYC), summing to 65 s.", "Our DFT code, HSE06 single point with band energies (74 atoms, 18 k-points, bands at 3 k-points): 6.3 min on 32 vCPUs (AMD EPYC).", "Our DFT code, r²SCAN DFPT Γ-point phonons, permittivity and Born charges with their ground state (74 atoms, 24 k-points, further k-points of its own for the field's response): 3.7 min on 16 vCPUs (AMD EPYC).", "pydefect, finite-size charge corrections, 17 runs: 2 to 4 s each on 4 vCPUs, summing to 49 s.", "Its runs, timed or not, include those on the perfect crystal, and the semilocal search for the defect's structures."]}}